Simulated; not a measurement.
{"formula": "Cs3Ce2BiSe6", "space_group": "C2/m", "property": "magnetic ground state among collinear orders", "method": {"name": "r²SCAN+rVV10", "program": "dft", "known_error": "On compounds of Ce, Yb and the actinides in our tests, it told rightly whether a magnet has a net moment or is an antiferromagnet in 29 of 41, and gave moments to 30 of 43 that have no magnetic order. Its competing phases and elements may have used any of our builds. Put on one zero, their energies agreed within 0.13 meV per atom in nine of ten, but about one magnetic run in fifty ended in another state."}, "notes": ["The moments are spins alone, and a site's is that within a sphere whose radius is about 0.4 of its atom's shortest bond.", "r²SCAN leaves the 4f electron of trivalent Ce at the Fermi level, which can make an insulator a metal. A partly filled 4f shell has several states in r²SCAN, and a calculation can end in one that is up to 0.1 eV per atom above the lowest.", "The ground state leaves out spin–orbit coupling, which may narrow or close its gap.", "The moment on Ce is the spin alone, without the orbital moment, which opposes the spin and is usually larger."], "caution": "Some of these results are doubtful; see the notes after them.", "structure": {"cell": {"a": 7.583, "b": 13.132, "c": 8.689, "beta": 106.9}, "sites": [["Cs", "2a", 0, 0, 0], ["Cs", "4g", 0, 0.3339, 0], ["Ce", "4h", 0, 0.1668, 0.5], ["Bi", "2d", 0, 0.5, 0.5], ["Se", "4i", 0.2325, 0, 0.6924], ["Se", "8j", 0.2299, 0.3343, 0.6924]], "relaxed_in": "r²SCAN+rVV10", "starting_structure": "a calculated one from the Alexandria database"}, "values": {"magnetic_order": "ferromagnetic", "kind_of_order_is_decided_in_this_method": false, "net_moment_μB_per_formula_unit": 2.0, "magnetisation_T": 0.056, "site_moments_μB": {"Ce": 1.02}, "list_of_orders": [{"order": "spins opposed in 2/3 of the Ce–Ce pairs at 4.38 Å and none at 8.69 Å", "energy_meV_per_magnetic_atom": -66}, {"order": "spins opposed in 2/3 of the Ce–Ce pairs at 4.38 Å and all at 8.69 Å", "energy_meV_per_magnetic_atom": -66}, {"order": "spins opposed in 1/3 of the Ce–Ce pairs at 4.38 Å and none at 8.69 Å", "energy_meV_per_magnetic_atom": -66}, {"order": "spins opposed in 1/3 of the Ce–Ce pairs at 4.38 Å and all at 8.69 Å", "energy_meV_per_magnetic_atom": -66}, {"order": "parallel spins", "energy_meV_per_magnetic_atom": 0}, {"order": "spins opposed in all of the Ce–Ce pairs at 4.38 Å and all at 8.69 Å", "energy_meV_per_magnetic_atom": 1.2}]}, "ground_state": {"method": "r²SCAN+rVV10", "program": "dft", "energy_above_hull_meV_per_atom": 0}, "notes_on_the_results": {"notes": ["By their coarse meshes of k-points, the list's energies can be several meV off.", "The magnetic order is undecided, since the states that were compared may fill their orbitals differently. The values are for the one that ends lowest.", "This is the lowest state found from 13 collinear starts. The list's distances and energies, per Ce, are from rougher runs with fewer k-points, on the structure relaxed from parallel spins. With the two compared states relaxed and with the full k-points, the best other state (spins opposed in 2/3 of the pairs at 4.38 Å and all at 8.69 Å) lies 66 meV per Ce higher. The list leaves out further states, from +0.1 up.", "The rougher runs and the final ones disagree by far more than their k-points explain, so they probably reached different fillings of the orbitals. So the differences from parallel spins in the list aren't couplings of the spins, and the order is in doubt.", "Its bands and formation energy have no values with spin–orbit coupling, since the further runs for that didn't find the crystal's gap again, even without the coupling.", "The sizes of their spin moments in μB with the coupling, and in brackets without it, are: Ce 1.01 (1.00), net 1.98 (2.00) per formula unit.", "Beside the open 4f shell of trivalent Ce, the gap in r²SCAN+rVV10 usually opens at the 4f levels, and one of this size was typically a third of HSE06's in our tests."]}}